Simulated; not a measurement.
{"formula": "NaAgCuF5", "space_group": "C2/c", "property": "effective masses", "method": {"name": "r²SCAN without spin–orbit coupling or phonons, as the bare bands' conductivity masses, averaged over each edge's carriers at 300 K", "program": "The DFT code and BoltzTraP2 26.3.1", "known_error": "We have no test on magnets or on bands as narrow as its holes', whose masses depend strongly on the functional, and whose real carriers often hop as small polarons."}, "notes": ["A carrier's mass is the harmonic mean over directions.", "The distance to the next band is the least at one k-point, among the states within 0.1 eV of the edge.", "The moments are held in their order, which a real crystal may have lost at 300 K. Another order, even of nearly the same energy, can halve or double a heavy mass.", "The remaining notes are on the crystal's structure and ground state.", "r²SCAN can choose the wrong magnetic order, or give one to a crystal that really has none."], "caution": "Some of these results are doubtful; see the notes after them.", "values": {"electron_mass_mₑ": 2.5, "electron_masses_by_direction_mₑ": {"at 3° from c": 0.94, "along b": 11, "at 3° from the normal to the bc plane": 19}, "electron_density_of_states_mass_mₑ": 7.2, "effective_density_of_conduction_states_at_300_K_per_cm3": 4.8e+20, "distance_to_the_next_conduction_band_of_its_spin_eV": 0.0, "hole_mass_mₑ": 4.5, "hole_masses_by_direction_mₑ": {"along b": 2.4, "at 15° from the normal to the ab plane": 5.2, "at 15° from a": 15}, "hole_density_of_states_mass_mₑ": 5.6, "effective_density_of_valence_states_at_300_K_per_cm3": 3.3e+20, "distance_to_the_next_valence_band_of_its_spin_eV": 0.0}, "structure": {"cell": {"a": 6.26, "b": 9.68, "c": 7.301, "beta": 103.92}, "sites": [["Na", "4e", 0, 0.2953, 0.25], ["Ag", "4e", 0, 0.6384, 0.25], ["Cu", "4a", 0, 0, 0], ["F", "4e", 0, 0.0542, 0.25], ["F", "8f", 0.037, 0.1947, 0.9621], ["F", "8f", 0.1905, 0.469, 0.4287]], "relaxed_in": "r²SCAN", "starting_structure": "a calculated one from the Alexandria database"}, "ground_state": {"method": "r²SCAN", "program": "dft", "energy_above_hull_meV_per_atom": 54, "magnetic_order": "antiferromagnetic"}, "notes_on_the_results": {"notes": ["The gap of these bands, 0.30 eV, is well under HSE06's, 1.01, but HSE06 can overstate the gaps of such compounds, so either may be the nearer.", "The real crystal may be a metal, without these band edges.", "The magnetic cell is twice as large as the crystal's primitive cell. That folds the bands, so the next band can be the same one, brought from another wavevector.", "The remaining notes are on the crystal's structure and ground state.", "Without a U, the gap in r²SCAN of a compound with moments on an open d shell can be several times too narrow."]}, "run_times": {"this_property": ["r²SCAN single point with band energies, 9 runs (32 atoms, 240 k-points, spin-polarised): from 77 s (bands at 42 k-points) to 5.3 min (bands at 160 k-points) on 16 vCPUs, summing to 27 min.", "BoltzTraP2, band interpolation and Boltzmann transport (32 atoms, 16 bands, 694 irreducible k-points): 18 s on 4 vCPUs (AMD EPYC).", "Together these used 7.3 vCPU-hours."]}}